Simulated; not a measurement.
{"formula": "La2EuSi2", "space_group": "P4/mbm", "property": "relaxed structure and formation energy", "method": {"name": "r²SCAN", "program": "dft", "known_error": "On alloys and other crystals with few anions or none in our tests, it missed measured formation enthalpies by 0.05 eV per atom and volumes by 1.5% on average. Its competing phases and elements may have used any of our builds. Put on one zero, their energies agreed within 0.13 meV per atom in nine of ten, but about one magnetic run in fifty ended in another state."}, "notes": ["A learned potential took the relaxation's first steps, and DFT finished it. No distortion of lower symmetry was looked for, except any that an order of spins or orbitals brings, so the crystal may be unstable against one.", "The hull is built from a list of measured and predicted phases of these elements, in the same method. Most of those were relaxed by a learned potential and then loosely by DFT, which in a few left the potential's cell as it was.", "The states at the Fermi level are averaged over about 0.1 eV.", "Our list of phases has no other structure of this formula, so none was compared.", "r²SCAN puts Eu's filled 4f levels too high, which narrows the gap of a compound of divalent Eu or closes it, and its volume can be 5% too small.", "r²SCAN can choose the wrong magnetic order in a metal."], "structure": {"cell": {"a": 7.899, "c": 4.52}, "sites": [["La", "4g", 0.1773, 0.6773, 0], ["Eu", "2b", 0, 0, 0.5], ["Si", "4h", 0.392, 0.892, 0.5]], "relaxed_in": "r²SCAN", "before_relaxation": {"source": "a guess, made by putting other elements into another crystal's structure, and relaxing or resizing it with learned potentials", "space_group": "P4/mbm", "cell": {"a": 7.88, "c": 4.498}, "sites": [["La", "4g", 0.1759, 0.6759, 0], ["Eu", "2b", 0, 0, 0.5], ["Si", "4h", 0.391, 0.891, 0.5]]}}, "values": {"formation_energy_eV_per_atom": -0.703, "energy_above_hull_meV_per_atom": 0, "cohesive_energy_eV_per_atom": 4.58, "band_gap_eV": 0.0, "states_at_fermi_level_per_eV_per_atom": 0.68, "unenhanced_sommerfeld_coefficient_mJ_per_K2_per_mol_of_atoms": 1.61, "density_g_per_cm3": 5.72, "volume_Å3_per_atom": 28.2, "magnetic_order": "antiferromagnetic", "kind_of_order_is_decided_in_this_method": true, "net_moment_μB_per_formula_unit": 0.0, "dimensions_of_bonding": 3, "is_polar": false, "nearest_neighbours_Å": {"Si–Si": 2.41, "Eu–Si": 3.21, "La–Si": 3.24}, "neighbours": {"La": "6 Si (4 at 3.24 and 2 at 3.29 Å), 4 Eu at 3.68 Å and 1 La at 3.96 Å", "Eu": "4 Si at 3.21 Å and 8 La at 3.68 Å", "Si": "1 Si at 2.41 Å, 2 Eu at 3.21 Å and 6 La (4 at 3.24 and 2 at 3.29 Å)"}, "lowest_mixture_of_other_formulas": [{"formula": "La4Si3", "space_group": "I-43d", "share_of_atoms": 0.7, "formation_energy_eV_per_atom": -0.762, "structure_is_by_analogy": true}, {"formula": "Eu2Si", "space_group": "Pnma", "share_of_atoms": 0.3, "formation_energy_eV_per_atom": -0.529, "structure_is_from": "the Materials Project"}], "energy_above_that_mixture_meV_per_atom": -11}, "notes_on_the_results": {"notes": ["The formation energy is relative to double hcp La, distorted bcc Eu (antiferromagnetic in r²SCAN) and diamond Si.", "The relaxed crystal is itself among the listed phases, one built by analogy with a form of La₂ScSi₂."]}, "run_times": {"relaxation_and_ground_state": ["The learned potential PET-OMat, first guess at the structure, which DFT may not use (10 atoms): 13 s on 4 vCPUs (Intel Xeon).", "r²SCAN single point, 3 runs (10 atoms, spin-polarised): from 22 s to 34 s (both of those: 128 k-points, light settings) on 4 vCPUs (Intel Xeon), summing to 85 s.", "r²SCAN single point, 8 runs (spin-polarised): from 14 s (20 atoms, 64 k-points, light settings) to 74 s (20 atoms, 192 k-points) on 16 vCPUs (Intel Xeon), summing to 3.9 min.", "r²SCAN relaxation, 3 runs (spin-polarised): from 17 s (10 atoms, 128 k-points, 4 steps) to 44 s (20 atoms, 64 k-points, 4 steps) on 16 vCPUs (Intel Xeon), summing to 81 s.", "r²SCAN single point with band energies (10 atoms, 384 k-points, bands at 111 k-points, spin-polarised): 36 s on 16 vCPUs (Intel Xeon).", "Together these used 99 vCPU-minutes."]}}